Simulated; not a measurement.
{"formula": "Bi2WO6", "space_group": "Pca2_1", "property": "relaxed structure and ground state", "method": {"name": "PBE+D3", "program": "dft", "in_general": "The crystal is relaxed with density functional theory in a plane-wave PAW code, using PBE+D3, with spin. That is PBE, a GGA functional, with the D3(BJ) correction for dispersion forces. DFT starts from a learned potential's guess (PET-MAD or PET-OMat) where that lies near the starting structure, and from the starting structure too where the guess goes far. A few collinear magnetic orders are tried wherever a moment survives, and the relaxation keeps the starting symmetry unless such an order lowers it. All this is at 0 K, for perfectly ordered crystals, without zero-point energy, spin–orbit coupling or a Hubbard U.", "caveats": ["Spin–orbit coupling, which is left out, may narrow this gap. In our tests on 266 insulators with bismuth, pooled over methods from PBE and r²SCAN to hybrids and G₀W₀, it took 0.45 eV off the gap in the median, and up to 1.7."]}, "values": {"volume_Å3_per_atom": 13.88, "density_g_per_cm3": 9.27, "formation_energy_eV_per_atom": -1.752, "band_gap_eV": 2.18, "least_direct_gap_eV": 2.18, "magnetic_order": "none"}, "structure": {"cell": {"a": 5.493, "b": 16.566, "c": 5.493}, "sites": [["Bi", "4a", 0.0211, 0.0771, 0], ["Bi", "4a", 0.0223, 0.5772, 0.4854], ["W", "4a", -0.0055, 0.7503, 0.0154], ["O", "4a", 0.0695, 0.1418, 0.5986], ["O", "4a", 0.0775, 0.6428, 0.0815], ["O", "4a", 0.204, 0.7701, 0.7697], ["O", "4a", 0.2196, 0.2696, 0.8437], ["O", "4a", 0.2415, 0.9984, 0.2779], ["O", "4a", 0.2412, 0.4986, 0.7624]], "relaxed_in": "PBE+D3", "starting_structure": "a measured one from the Crystallography Open Database", "before_relaxation": {"space_group": "Pca2_1", "cell": {"a": 5.434, "b": 16.432, "c": 5.456}, "sites": [["Bi", "4a", 0.0141, 0.0747, 0], ["Bi", "4a", 0.0261, 0.5803, 0.488], ["W", "4a", 0.0016, 0.7512, 0.015], ["O", "4a", 0.045, 0.1388, 0.595], ["O", "4a", 0.071, 0.6435, 0.078], ["O", "4a", 0.205, 0.7651, 0.771], ["O", "4a", 0.212, 0.265, 0.848], ["O", "4a", 0.238, 0.999, 0.282], ["O", "4a", 0.241, 0.5032, 0.773]]}}, "measured": ["Measured at 296 K: a = 5.434 Å, b = 16.432 Å and c = 5.456 Å (Okudera et al., Acta Crystallographica B, 2018; COD 2108252). The relaxed volume is 2.6% larger. In the measured cell, the relaxed fractional coordinates put every atom within 0.15 Å of its measured place."], "notes_on_the_results": {"notes": ["Relaxed Bi₂WO₆: space group Pca2_1, 36 atoms in the primitive cell, 13.88 Å³ per atom, 9.27 g/cm³", "Neighbours: Bi1 has 6 O at 2.21 to 2.55 Å. Bi2 has 7 O (6 at 2.21 to 2.51 and 1 at 2.97 Å) [2 more O at 3.46 to 3.51 Å]. W has 6 O (4 at 1.80 to 1.88 and 2 at 2.18 to 2.19 Å) [WO₆ octahedron, uneven bonds, angles 80 to 100°]. O1 and O2 have 1 W at 1.87 to 1.88 Å and 2 Bi at 2.47 to 2.55 Å. O3 has 2 W at 1.80 and 2.19 Å (159° apart). O4 has 2 W at 1.81 and 2.18 Å (149° apart) and 1 Bi at 2.97 Å. O5 and O6 have 4 Bi at 2.21 to 2.50 Å. The shortest Bi–Bi distance is 3.71 Å, W–W 3.84 Å and Bi–W 3.86 Å.", "DFT ends in this structure both from the starting structure and from a learned potential's guess.", "Formation energy: −1.752 eV per atom, from rhombohedral Bi (space group R-3m), bcc W (space group Im-3m) and O₂ molecules.", "Magnetism: no moments survive from a start with parallel spins.", "Band gap (PBE+D3): 2.18 eV, direct, at Γ. Spin–orbit coupling, which is left out, may narrow this gap. In our tests on 266 insulators with bismuth, pooled over methods from PBE and r²SCAN to hybrids and G₀W₀, it took 0.45 eV off the gap in the median, and up to 1.7."]}, "run_times": {"this_calculation": ["The learned potential PET-MAD, first guess at the structure, which DFT may not use (36 atoms): 10 s on 4 vCPUs (AMD EPYC).", "PBE+D3 single point, 2 runs (36 atoms, 18 k-points, spin-polarised): 56 to 58 s each on 4 vCPUs (AMD EPYC).", "PBE+D3 single point (36 atoms, 100 k-points): 35 s on 16 vCPUs (AMD EPYC).", "PBE+D3 relaxation (36 atoms, 18 k-points, 9 steps): 17 s on 16 vCPUs (AMD EPYC).", "PBE+D3 relaxation (36 atoms, 12 k-points, 8 steps): 58 s on 4 vCPUs (AMD EPYC).", "PBE+D3 single point with band energies (36 atoms, 18 k-points, bands at 47 k-points): 70 s on 16 vCPUs (AMD EPYC).", "PBE+D3 single point with band energies (36 atoms, 18 k-points, bands at 4 k-points): 26 s on 4 vCPUs (AMD EPYC).", "s-dftd3, D3 dispersion energies at several volumes (36 atoms): 1 s on 4 vCPUs (Intel Xeon).", "Together these used 46 vCPU-minutes."]}}